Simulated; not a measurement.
{"formula": "PdSe2", "space_group": "Pbca", "property": "core-level shift in X-ray photoemission", "of": {"line": "Se 3d", "reference": "2H-NbSe₂, in space group 194"}, "method": {"name": "r²SCAN without spin–orbit coupling, with a core electron lifted to the Fermi level on one atom in a supercell of 48 atoms, and the valence electrons relaxed (ΔSCF). Our own script subtracts the reference crystal's result", "program": "VASP 6.6.1", "known_error": "In our tests on 43 lines of metals it missed the measured shifts by 0.3 eV on average, and Pd's and Pt's in intermetallics were about 0.6 too high."}, "notes": ["A positive shift is a higher binding energy than the reference's. The initial-state part is from the level's depth in the ground state, and the screening part is positive where the hole is screened less well than in the reference. Satellites, vibrations and surfaces are left out.", "The level's depth is from the crystal's own cell, and the screening part from two runs of the supercell with the same settings, with the hole and without. There the hole's atom is a species of its own, and the others may have softer PAW files.", "The reference was calculated at its measured structure.", "The remaining notes are on the crystal's structure and ground state.", "A real form can lie above another if it is made at high pressure or temperature. DFT can also misrank two forms, as r²SCAN puts rutile above anatase, and hcp Co above bcc."], "caution": "The crystal's structure or ground state is in some doubt; see the notes after the results.", "values": {"binding_energy_from_the_fermi_level_eV": 54.86, "binding_energy_shift_eV": 1.76, "initial_state_part_eV": 1.79, "screening_part_eV": -0.04, "counted_from": "the Fermi level", "reference_counted_from": "the Fermi level"}, "structure": {"cell": {"a": 5.772, "b": 5.899, "c": 7.706}, "sites": [["Pd", "4a", 0, 0, 0], ["Se", "8c", 0.1116, 0.1186, 0.4063]], "relaxed_in": "r²SCAN+rVV10", "starting_structure": "a measured one from the Crystallography Open Database"}, "measured": ["The measured binding energy of the core level of its Se atoms is 54.6 eV, for the 3d5/2 line, counted from the valence band's top, by photoemission, on a single crystal (Ryu et al., arXiv:2107.08635, 2021)."], "ground_state": {"method": "r²SCAN+rVV10", "program": "our DFT code", "energy_above_hull_meV_per_atom": 9, "magnetic_order": "none"}, "notes_on_the_results": {"notes": ["The remaining notes are on the crystal's structure and ground state.", "The crystal lies 9 meV per atom above another structure of this formula, one built by analogy with a form of PtSe₂, in space group P-3m1.", "The ground state's bands, in r²SCAN+rVV10, touch or overlap only slightly, and that functional can close a real gap."]}, "run_times": {"this_property": ["VASP, r²SCAN ground state with its core levels, 2 runs: 56 s (6 atoms, 784 k-points) and 2.5 min (12 atoms, 350 k-points) on 16 vCPUs.", "VASP, r²SCAN ΔSCF core-level binding energy from a ground state and a core-hole run, 2 runs (3×3×3 k-mesh): 6.6 min (48 atoms) and 11 min (54 atoms) on 16 vCPUs (AMD EPYC).", "Together these used 5.7 vCPU-hours.", "Its runs, timed or not, include those on its reference."]}}